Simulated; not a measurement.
{"formula": "Cs2NaScCl6", "space_group": "Fm-3m", "property": "Bader charges", "method": {"name": "r²SCAN+rVV10, with Bader's analysis of the density", "program": "our DFT code", "known_error": "In our tests on over 100 crystals, our DFT code's and VASP's mean charges of an element differed by 0.01 e in the median, and by about 0.3 e at most, in perchlorates, where our DFT code's match a calculation with all the electrons."}, "notes": ["A Bader charge is not an oxidation state: in a salt it's usually smaller, and in an alloy it also counts how the atoms share the space.", "Our own script averages the atoms' charges, and gives any maximum of the density on a bond between two like atoms of a non-metal or metalloid to those atoms.", "The remaining notes are on the crystal's structure and ground state.", "The gap of a halide in r²SCAN+rVV10 is typically 25 to 35% too narrow, by our tests."], "structure": {"cell": {"a": 10.406}, "sites": [["Cs", "8c", 0.25, 0.25, 0.25], ["Na", "4a", 0, 0, 0], ["Sc", "4b", 0.5, 0.5, 0.5], ["Cl", "24e", 0.2613, 0, 0]], "relaxed_in": "r²SCAN+rVV10", "starting_structure": "a calculated one from the Materials Project"}, "values": {"mean_charges_e": {"Cs": 0.88, "Na": 0.88, "Sc": 2.02, "Cl": -0.78}, "mean_basin_volumes_Å3": {"Cs": 36.6, "Na": 8.7, "Sc": 9.5, "Cl": 31.7}}, "ground_state": {"method": "r²SCAN+rVV10", "program": "our DFT code", "energy_above_hull_meV_per_atom": 0, "magnetic_order": "none"}, "run_times": {"this_property": ["Our DFT code, r²SCAN+rVV10 single point with Bader charges (10 atoms, 5×5×5 k-mesh): 16 s on 4 vCPUs (Intel Xeon)."]}}